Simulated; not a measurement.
{"formula": "Zr3Pd4", "space_group": "R-3", "property": "vacancy", "of": {"defect": "Zr vacancy", "charge": 0}, "method": {"name": "r²SCAN supercell, relaxed in a fixed cell", "program": "dft", "known_error": "In 25 pure metals the vacancy's energy was 0.3 eV from the measured one on average and up to 1.1 eV off; no alloy or metallic compound was checked, and of magnetic compounds only two oxides, whose O vacancies were 0.3 and 0.9 eV too high."}, "notes": ["It is in a supercell of 56 atoms that repeats every 10.4 Å.", "In the compound the chemical potential of Zr is at most its element's, and wherever it is lower, the vacancy costs less by as much."], "structure": {"cell": {"a": 12.562, "c": 5.549}, "sites": [["Zr", "18f", 0.0426, 0.2164, 0.2236], ["Pd", "3a", 0, 0, 0], ["Pd", "3b", 0, 0, 0.5], ["Pd", "18f", 0.054, 0.2695, 0.7078]], "relaxed_in": "r²SCAN", "starting_structure": "a calculated one from the Materials Project"}, "values": {"formation_energy_with_its_atom_put_in_its_element_eV": 2.36, "the_same_with_no_atom_moved_eV": 2.96, "element_as": "ω-Zr (space group P6/mmm, lower in r²SCAN than its usual form)", "change_of_net_moment_muB": 0.0}, "ground_state": {"method": "r²SCAN", "program": "dft", "energy_above_hull_meV_per_atom": 19, "magnetic_order": "none"}, "notes_on_the_results": {"notes": ["Relaxing moves the nearest atoms: 9 Pd by between 0.81 Å inwards and 0.14 Å outwards. The distances that shorten by 0.4 Å or more, to under 3.6 Å, are 3 Pd–Pd from 3.50 to 3.04 Å and 1 Pd–Pd from 4.44 to 3.44 Å.", "A learned potential (PET-OMat) gave DFT its first guess, and found no other low minimum by pushing the atoms around this vacancy. From the undistorted crystal, DFT reached the same energy."]}, "run_times": {"this_property": ["The learned potential PET-OMat, relaxations of a supercell with a vacancy (55 atoms, 1 defect position): 24 s on 16 vCPUs (AMD EPYC).", "r²SCAN relaxation in a fixed cell, 3 runs (3×3×3 k-mesh): from 2.2 min (56 atoms, 5 steps) to 3.1 min (55 atoms, 7 steps) on 16 vCPUs (Intel Xeon), summing to 7.7 min.", "r²SCAN single point, 8 runs: from 1.9 min (55 atoms, 3×3×3 k-mesh, spin-polarised) to 14 min (56 atoms, 162 k-points) on 16 vCPUs, summing to 40 min.", "r²SCAN single point (14 atoms, 108 k-points): 12 s on 4 vCPUs (Intel Xeon).", "Together these used 13 vCPU-hours.", "Its runs, timed or not, include those on the perfect crystal, but not any shared ones behind its element's energy."]}}